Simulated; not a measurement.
{"formula": "Ag2ZnSnS4", "space_group": "I-4", "property": "point defect", "of": {"defect": "Zn on Sn's site"}, "method": {"name": "HSE06 supercell at one k-point, with the atoms held where r²SCAN left them after a search in PBEsol, and corrected for its size", "program": "VASP 6.6.1, with our DFT code for the band gap and the permittivities, and pydefect 0.10.1 for the correction"}, "notes": ["Charges from +4 to −2 were calculated, in a supercell of 48 atoms whose images lie 10.7 Å apart. There, at one mean-value k-point, away from Γ, VASP relaxed 23 defect structures with PBEsol, and then, with r²SCAN, the best at each charge that the defect held. A relaxation stops, often at its first step in the second functional, once it is predicted to gain under 4 meV more in the first or 8 meV in the second, and that gain is counted. One that runs out of steps may have up to 50 meV left. The size correction (after Kumagai and Oba) uses a static permittivity of 9.5 to 9.9 by axis.", "VASP then ran HSE06 on four of the defect's structures and on the perfect cell, with the atoms held. Those are the states that were stable in r²SCAN or might become so, and the hybrid hasn't tested any other charge. The valence-band top is the perfect cell's highest level, moved by r²SCAN's step from its k-point to the true top, and the gap of 1.6 eV is HSE06's by our DFT code. These values leave out spin–orbit coupling, which hardly changes the ground state's gap.", "This Zn has no valence electron left to give once the defect's charge is −2, so at 0 the further holes are on the host's atoms. Only the nearest neighbours are listed, so longer bonds may be left out.", "The remaining notes are on the crystal's structure and ground state.", "r²SCAN puts Cu's and Ag's filled d levels too high, so such a compound's gap is typically 0.6 to 1.1 eV too narrow, and can close."], "caution": "Some of these results are doubtful; see the notes after them.", "structure": {"cell": {"a": 5.818, "c": 10.861}, "sites": [["Ag", "2a", 0, 0, 0], ["Ag", "2c", 0, 0.5, 0.25], ["Zn", "2b", 0, 0, 0.5], ["Sn", "2d", 0, 0.5, 0.75], ["S", "8g", 0.2238, 0.2448, 0.6213]], "relaxed_in": "r²SCAN", "starting_structure": "a calculated one from the Alexandria database"}, "values": {"host_band_gap_eV": 1.63, "stable_charges": null, "transition_levels": [{"charges": "+1/0", "above_valence_band_eV": null, "below_conduction_band_eV": null}, {"charges": "0/-1", "above_valence_band_eV": null, "below_conduction_band_eV": null}, {"charges": "-1/-2", "above_valence_band_eV": 0.74, "below_conduction_band_eV": 0.9}]}, "ground_state": {"method": "r²SCAN", "program": "our DFT code", "energy_above_hull_meV_per_atom": 0, "magnetic_order": "none"}, "notes_on_the_results": {"notes": ["The study in r²SCAN has these doubts. The closed shell at a charge of 0 came out unstable beside a stable open one, from whose structure it wasn't started. So a lower form or spin of it may have been missed, and its energy and levels aren't settled. That charge may be the lowest in mid-gap, so the energy there isn't settled. The hybrid ran only on its structures, so a level beside a charge of 0 isn't settled here either.", "As the Fermi level rises through the gap, the defect's charge seems to go from +1 to 0, then −1, then −2. (+1/0) isn't settled, and came out 0.06 eV above the valence-band top and 1.58 eV below the conduction-band bottom. (0/−1) isn't settled, and came out 0.59 eV above the valence-band top and 1.04 eV below the conduction-band bottom. (−1/−2) lies 0.74 eV above the valence-band top and 0.90 eV below the conduction-band bottom.", "Counting from the valence-band top, the study from r²SCAN's energies, in the same gap, has (+1/−1) at 0.22 eV; (−1/−2) at 1.02 eV. Not all of that study's levels are settled.", "At a charge of −2, it has 4 S at 2.33 Å, where Sn had 4 S at 2.42 Å. At a charge of −1, with one unpaired electron, it has 4 S at 2.33 Å, where Sn had 4 S at 2.42 Å. At a charge of 0, it has 4 S at 2.22 to 2.49 Å, where Sn had 4 S at 2.42 Å, and lies 0.6 Å off the site, and one S atom has moved 1.2 Å off its site, and two S have formed a bond of 2.13 Å. At a charge of +1, with one unpaired electron and 44% of the atoms' spin on two S and two Ag, it has 4 S at 2.21 to 2.55 Å, where Sn had 4 S at 2.42 Å, and lies 0.6 Å off the site, and one S atom has moved 1.2 Å off its site, and two S have formed a bond of 2.10 Å."], "on_the_method": {"known_error": "This sort of defect wasn't checked systematically, but donors' levels deeper than 0.1 eV were 0.3 eV from measured ones on average, and anion vacancies' 0.5 eV."}}, "run_times": {"this_property": ["Our DFT code, r²SCAN single point (8 atoms, 4×4×4 k-mesh): 9 s on 4 vCPUs (AMD EPYC).", "Our DFT code, HSE06 single point with band energies (8 atoms, 75 k-points, bands at 1 k-point): 49 s on 16 vCPUs (AMD EPYC).", "Our DFT code, r²SCAN single point with band energies (8 atoms, 5×5×5 k-mesh, bands at 4 k-points): 9 s on 4 vCPUs (AMD EPYC).", "Our DFT code, r²SCAN DFPT Γ-point phonons, permittivity and Born charges with their ground state (8 atoms, 128 k-points, 432-point k-mesh for the density and further k-points of its own for the field's response): 92 s on 16 vCPUs (AMD EPYC).", "pydefect, finite-size charge corrections, 29 runs: 2 to 4 s each on 4 vCPUs, summing to 64 s.", "Its runs, timed or not, include those on the perfect crystal, and the semilocal search for the defect's structures."]}}